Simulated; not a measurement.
{"material": "amorphous Si₀.₇B₀.₃O₁.₈₅ on GaN", "family": "amorphous insulators on GaN and silicon carbide", "design": {"channel": "GaN", "host": "Si", "guest": "B", "share": 0.3, "nitrogen": 0}, "what": "one cell of amorphous Si₀.₇B₀.₃O₁.₈₅", "formula": "B12O74Si28", "method": "Quenched from the melt with the learned potential PET-MAD, which also gave the vibrations, and relaxed with its cell in r²SCAN (our DFT code). The gap with vibrations is from one snapshot, so its difference from the gap at rest is noisy. A gap is at Γ. It passes over one filled level for every 20 anions, and up to as many empty ones that are spread over fewer than ten atoms. The optical permittivity is from r²SCAN in VASP.", "check_against_measurements": {"summary": "Barriers for holes were compared with 18 photoemission values from three groups, mostly of simple oxides on GaN. A change of insulator within one group's values was 0.63 eV off, against 1.03 eV for predicting no change, but among the metal oxides alone it was hardly better than predicting no change. Barriers for electrons failed the same check (1.6 eV off, no better than no change), and oxynitrides, the interface's own dipole and the other properties are unchecked.", "properties": {"barrier for holes": {"bar": "missed, with an error in a change of 0.63 eV, where 0.5 was allowed and predicting no change gives 1.03", "least_change_taken_as_resolved": "0.65 eV"}}, "failed": {"barrier for electrons": "an error in a change of 1.63 eV, against a bar of 0.50 and 1.60 for predicting no change"}}, "known_limit": "Against 12 measured cases on GaN and SiC, ten of this method's conduction edges were within about 0.8 eV, as often high as low. MgO's was about 3 eV too low, and that of an oxide of Al and Ti 1.5 eV too high. So a change in the barrier for electrons between insulators was no better than predicting none.", "caveats": ["By our own rule, a cell is partly crystallised if its cations' strongest Bragg peak is over half a perfect crystal's. Glassy ones have 0.15 to 0.4 of it, and some lie between.", "The hybrid's gaps of these glasses can miss those of real films by about 2 eV either way. Silica's is 9.9 eV against a measured 8.9 (Afanas'ev and Stesmans, 2000), and MgO's barriers on GaN are 2.3 eV for holes and 0.1 for electrons, against a measured 1.2 and 2.8 (Supardan and colleagues, 2019)."], "quench_ps": 13.8, "partly_crystallised": false, "density_g_cm3": 2.059, "optical_permittivity_zz": 2.053, "gap_ev": {"r2scan": 6.415, "hse06": 7.539, "dielectric_dependent_pbe0": 10.766, "dielectric_dependent_pbe0_with_vibrations": 10.417}, "cations": {"B": {"anions_around": 2.917, "median_bond_angstrom": 1.367}, "Si": {"anions_around": 4.0, "median_bond_angstrom": 1.619}}, "largest_force_left_ev_angstrom": 0.027, "structure_from_learned_potential": {"lattice_angstrom": [[11.899, 0.0, 0.0], [0.0, 11.899, 0.0], [0.0, 0.0, 11.899]], "sites_fractional": [["B", 0.0371, 0.4042, 0.9227], ["O", 0.6576, 0.2269, 0.1774], ["O", 0.673, 0.5802, 0.1324], ["O", 0.173, 0.5779, 0.1693], ["O", 0.23, 0.0615, 0.7141], ["O", 0.3879, 0.9417, 0.6847], ["B", 0.0372, 0.7327, 0.9752], ["B", 0.6179, 0.2562, 0.8411], ["O", 0.6615, 0.5446, 0.7197], ["Si", 0.5663, 0.1324, 0.425], ["O", 0.328, 0.6282, 0.0199], ["O", 0.982, 0.2456, 0.661], ["Si", 0.5767, 0.2055, 0.0702], ["Si", 0.421, 0.8321, 0.7589], ["O", 0.8287, 0.1895, 0.2782], ["O", 0.3845, 0.6389, 0.2243], ["O", 0.4639, 0.2773, 0.0848], ["Si", 0.823, 0.8266, 0.9345], ["O", 0.6749, 0.749, 0.6287], ["O", 0.9161, 0.9627, 0.1387], ["Si", 0.3058, 0.5664, 0.1391], ["B", 0.0259, 0.9019, 0.7222], ["O", 0.722, 0.4817, 0.2972], ["O", 0.4973, 0.8275, 0.292], ["B", 0.474, 0.0485, 0.9738], ["Si", 0.7275, 0.6224, 0.629], ["O", 0.9989, 0.6553, 0.0509], ["O", 0.9581, 0.8039, 0.9303], ["O", 0.8571, 0.6343, 0.6645], ["O", 0.2448, 0.2494, 0.0429], ["O", 0.3863, 0.3308, 0.5203], ["O", 0.9363, 0.1933, 0.4759], ["O", 0.8291, 0.0088, 0.4135], ["O", 0.0065, 0.0172, 0.7304], ["Si", 0.3019, 0.2327, 0.5671], ["Si", 0.5681, 0.4459, 0.7139], ["O", 0.3321, 0.8417, 0.1545], ["O", 0.0737, 0.4419, 0.6152], ["O", 0.1392, 0.0922, 0.9072], ["Si", 0.0689, 0.545, 0.0904], ["Si", 0.2735, 0.6961, 0.9146], ["O", 0.5869, 0.368, 0.6042], ["Si", 0.132, 0.02, 0.7936], ["O", 0.246, 0.1777, 0.4535], ["O", 0.2563, 0.5707, 0.6041], ["O", 0.5329, 0.071, 0.0642], ["Si", 0.3387, 0.2984, 0.1321], ["B", 0.8982, 0.4215, 0.0787], ["O", 0.4447, 0.5031, 0.7065], ["O", 0.7045, 0.7897, 0.2158], ["B", 0.7213, 0.9813, 0.3927], ["Si", 0.6648, 0.7134, 0.1089], ["Si", 0.3503, 0.6002, 0.6992], ["Si", 0.6248, 0.7936, 0.3273], ["O", 0.2727, 0.0185, 0.2932], ["Si", 0.436, 0.7614, 0.1891], ["O", 0.0454, 0.6495, 0.5363], ["O", 0.6995, 0.9725, 0.6853], ["Si", 0.1843, 0.1275, 0.0304], ["Si", 0.6736, 0.8461, 0.7259], ["B", 0.8347, 0.0084, 0.0718], ["O", 0.2798, 0.604, 0.8151], ["Si", 0.3189, 0.1344, 0.3462], ["O", 0.4054, 0.7225, 0.6768], ["O", 0.1249, 0.881, 0.7814], ["O", 0.1489, 0.7375, 0.9503], ["O", 0.7856, 0.108, 0.0971], ["O", 0.7496, 0.7401, 0.0084], ["O", 0.5333, 0.476, 0.4215], ["O", 0.2074, 0.2799, 0.6532], ["O", 0.7998, 0.9541, 0.9782], ["O", 0.6118, 0.6679, 0.37], ["O", 0.3483, 0.8037, 0.8726], ["O", 0.6836, 0.8758, 0.4162], ["O", 0.068, 0.6317, 0.7329], ["O", 0.8085, 0.1567, 0.6252], ["Si", 0.65, 0.5426, 0.3975], ["O", 0.7251, 0.5561, 0.5099], ["O", 0.6347, 0.2284, 0.9513], ["Si", 0.6881, 0.1046, 0.6579], ["Si", 0.1216, 0.5681, 0.6197], ["O", 0.3309, 0.4331, 0.1438], ["O", 0.932, 0.3829, 0.9729], ["O", 0.0123, 0.0661, 0.3128], ["O", 0.6036, 0.106, 0.5518], ["O", 0.5319, 0.7446, 0.0912], ["O", 0.6388, 0.178, 0.7605], ["O", 0.5738, 0.2665, 0.4083], ["O", 0.1222, 0.9153, 0.1823], ["O", 0.3227, 0.2331, 0.2511], ["O", 0.7754, 0.8148, 0.8098], ["O", 0.2744, 0.0343, 0.0737], ["B", 0.7303, 0.4944, 0.183], ["Si", 0.9004, 0.1176, 0.3702], ["O", 0.5535, 0.8411, 0.7901], ["O", 0.9655, 0.8286, 0.6607], ["O", 0.0747, 0.121, 0.1117], ["O", 0.7891, 0.4215, 0.1135], ["Si", 0.0304, 0.0162, 0.1883], ["O", 0.0706, 0.3568, 0.8233], ["Si", 0.2547, 0.9489, 0.1783], ["B", 0.9088, 0.1966, 0.5883], ["Si", 0.9763, 0.6938, 0.6495], ["B", 0.3376, 0.0444, 0.6795], ["O", 0.4234, 0.0394, 0.8849], ["O", 0.4409, 0.0978, 0.3921], ["O", 0.3818, 0.1366, 0.6256], ["O", 0.6494, 0.0589, 0.3454], ["B", 0.7595, 0.1739, 0.1882], ["O", 0.9769, 0.4656, 0.1517], ["O", 0.1093, 0.4762, 0.9777], ["Si", 0.0843, 0.3291, 0.6895], ["Si", 0.5159, 0.3596, 0.4887], ["O", 0.5804, 0.363, 0.8206]]}, "structure_after_r2scan": {"lattice_angstrom": [[11.893, 0.075, 0.217], [0.075, 11.905, -0.321], [0.217, -0.321, 11.973]], "sites_fractional": [["B", 0.0397, 0.4016, 0.9239], ["O", 0.6539, 0.225, 0.1753], ["O", 0.6691, 0.5585, 0.128], ["O", 0.1625, 0.586, 0.171], ["O", 0.2168, 0.06, 0.7019], ["O", 0.3749, 0.9349, 0.6886], ["B", 0.0286, 0.7318, 0.9747], ["B", 0.6222, 0.27, 0.8419], ["O", 0.6593, 0.558, 0.7202], ["Si", 0.5747, 0.1315, 0.4234], ["O", 0.3183, 0.6342, 0.0216], ["O", 0.9899, 0.2379, 0.6568], ["Si", 0.5811, 0.2131, 0.0638], ["Si", 0.4131, 0.831, 0.761], ["O", 0.8173, 0.1903, 0.2826], ["O", 0.373, 0.6494, 0.2247], ["O", 0.4684, 0.2879, 0.0837], ["Si", 0.8113, 0.8095, 0.9354], ["O", 0.6751, 0.7562, 0.628], ["O", 0.929, 0.961, 0.1294], ["Si", 0.2964, 0.5753, 0.1394], ["B", 0.0238, 0.8996, 0.7343], ["O", 0.7175, 0.477, 0.2969], ["O", 0.5033, 0.8261, 0.2881], ["B", 0.4707, 0.067, 0.9554], ["Si", 0.7269, 0.6292, 0.6279], ["O", 0.9921, 0.6617, 0.0549], ["O", 0.9472, 0.7895, 0.9213], ["O", 0.856, 0.6363, 0.6616], ["O", 0.2507, 0.2525, 0.0478], ["O", 0.4029, 0.3208, 0.5331], ["O", 0.9224, 0.2016, 0.476], ["O", 0.8286, 0.0103, 0.4096], ["O", 0.9991, 0.0147, 0.7497], ["Si", 0.31, 0.2283, 0.5687], ["Si", 0.5737, 0.4535, 0.7184], ["O", 0.3453, 0.8503, 0.148], ["O", 0.075, 0.4342, 0.6155], ["O", 0.148, 0.0985, 0.9071], ["Si", 0.0608, 0.5522, 0.0918], ["Si", 0.2672, 0.7, 0.9185], ["O", 0.6012, 0.3717, 0.6087], ["Si", 0.1293, 0.0222, 0.7955], ["O", 0.2518, 0.1878, 0.4518], ["O", 0.2585, 0.5607, 0.6084], ["O", 0.535, 0.0811, 0.0415], ["Si", 0.3418, 0.3079, 0.1338], ["B", 0.8996, 0.414, 0.0811], ["O", 0.4463, 0.5011, 0.7109], ["O", 0.7075, 0.7657, 0.2087], ["B", 0.7246, 0.9744, 0.3858], ["Si", 0.6639, 0.6897, 0.1019], ["Si", 0.3492, 0.5958, 0.7023], ["Si", 0.6274, 0.784, 0.3217], ["O", 0.2831, 0.0326, 0.284], ["Si", 0.4378, 0.762, 0.1869], ["O", 0.0523, 0.6408, 0.5403], ["O", 0.6929, 0.9778, 0.6907], ["Si", 0.1924, 0.1308, 0.0301], ["Si", 0.6672, 0.8533, 0.7295], ["B", 0.835, 0.9964, 0.0792], ["O", 0.2755, 0.6047, 0.8178], ["Si", 0.3278, 0.1479, 0.3413], ["O", 0.4035, 0.7168, 0.6798], ["O", 0.1262, 0.8825, 0.7853], ["O", 0.1408, 0.743, 0.9524], ["O", 0.7879, 0.0999, 0.1014], ["O", 0.7444, 0.7102, 0.9948], ["O", 0.5345, 0.4733, 0.4337], ["O", 0.2155, 0.2797, 0.6578], ["O", 0.7839, 0.9278, 0.0041], ["O", 0.6039, 0.6647, 0.3717], ["O", 0.3424, 0.8059, 0.8774], ["O", 0.6929, 0.8678, 0.4056], ["O", 0.0635, 0.6274, 0.7355], ["O", 0.8117, 0.1542, 0.6351], ["Si", 0.6467, 0.5424, 0.4004], ["O", 0.7247, 0.5619, 0.5071], ["O", 0.6441, 0.2442, 0.9496], ["Si", 0.6868, 0.1074, 0.6582], ["Si", 0.1229, 0.5599, 0.6222], ["O", 0.3257, 0.4426, 0.1438], ["O", 0.9389, 0.3713, 0.9767], ["O", 0.0081, 0.0746, 0.3083], ["O", 0.6105, 0.104, 0.5483], ["O", 0.5329, 0.7269, 0.0885], ["O", 0.631, 0.1881, 0.7583], ["O", 0.5944, 0.2645, 0.4138], ["O", 0.1324, 0.9226, 0.1802], ["O", 0.3303, 0.2472, 0.2525], ["O", 0.7628, 0.8201, 0.8141], ["O", 0.2815, 0.0358, 0.0658], ["B", 0.7271, 0.4799, 0.1832], ["Si", 0.8927, 0.1225, 0.3689], ["O", 0.5439, 0.849, 0.7909], ["O", 0.9673, 0.8253, 0.6698], ["O", 0.0819, 0.1246, 0.1131], ["O", 0.7912, 0.4023, 0.1175], ["Si", 0.0364, 0.0209, 0.1845], ["O", 0.0736, 0.3558, 0.8216], ["Si", 0.264, 0.957, 0.1715], ["B", 0.9075, 0.1971, 0.5901], ["Si", 0.9778, 0.6903, 0.6525], ["B", 0.3275, 0.0377, 0.6739], ["O", 0.4141, 0.0671, 0.8723], ["O", 0.4484, 0.1123, 0.3861], ["O", 0.3784, 0.1223, 0.6184], ["O", 0.6497, 0.0466, 0.3396], ["B", 0.7553, 0.1716, 0.1899], ["O", 0.9688, 0.4742, 0.1515], ["O", 0.1058, 0.4801, 0.9777], ["Si", 0.088, 0.3247, 0.6883], ["Si", 0.5293, 0.357, 0.4972], ["O", 0.5902, 0.3787, 0.8256]]}, "run_times": ["r²SCAN and HSE06 on the channel's crystal in our DFT code (4 atoms): 11 s on 16 vCPUs (Intel Xeon).", "melt, quench and vibrations of the glass with PET-MAD, 6 runs (114 atoms): 1,410 to 1,624 s each on 4 vCPUs (Intel Xeon).", "r²SCAN relaxation of the glass in our DFT code, 6 runs (114 atoms): 111 to 487 s each on 16 vCPUs (AMD EPYC, Intel Xeon).", "levels of the glass in our DFT code, once with HSE06 and twice with dielectric-dependent PBE0, 6 runs (114 atoms): 190 to 343 s each on 16 vCPUs (AMD EPYC).", "melt and quench of the insulator on the channel with PET-MAD, 10 runs (308 atoms): 949 to 1,938 s each on 16 vCPUs (AMD EPYC, Intel Xeon).", "r²SCAN relaxation of the stack in our DFT code, 10 runs (398 atoms): 405 to 682 s each on 16 vCPUs (AMD EPYC, Intel Xeon)."]}